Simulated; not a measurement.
{"title": "Sc dissolved in IrO₂", "series": ["Guests in IrO₂, on the Ir site", "Sc in conducting borides, oxides and phosphides, on a metal's site"], "method": "Plane-wave PAW DFT in our DFT code, in a neutral periodic cell of the ideal crystal, of fixed size, at 0 K, with no zero-point energy or spin–orbit coupling. The learned potentials PET-MAD-S 1.6 and PET-OMat-S 1.0 proposed starting structures, and give none of the values. r²SCAN relaxed them with quicker settings: a 2×2×2 k-mesh, a smearing of 0.2 eV, coarser grids, larger cores for a host's late metals, and plane waves that fade out around 390 eV. r²SCAN's energies are single points at those structures, on a 5×5×5 mesh (interpolated from a coarser one) with that cutoff at 570 eV and a search for lower electronic and magnetic states, and are extrapolated from a smearing of 0.1 eV to none. PBEsol, RPBE and optB86b-vdW gave single points on the coarse mesh, with spin only where r²SCAN has moments and with those structures stretched to each one's own lattice, and take r²SCAN's correction for the mesh.", "definitions": "A solution energy is that of putting one guest atom in the crystal, and is positive where that costs energy. The guest comes from hexagonal close-packed Sc. A removed host atom goes to a reservoir at either of two limits. Each is where the host meets that pure element (face-centred cubic Ir; O₂ gas) or, if that comes first, where the other element's vacancies cost nothing. Each method has its own limits, which are named as in r²SCAN. These are outer bounds, which ignore antisites, the host's other compounds and any that the guest would form. A relaxation volume is by how much the defect would swell the crystal at a fixed shape (which the bulk modulus also assumes), from the cell's pressure. The strain energy is roughly what that swelling would take off the solution energy, and hasn't been taken off. A route's highest saddle includes the making of any vacancy, and so is its activation energy in equilibrium, along its easiest direction. Routes and sites that aren't listed aren't compared, and may be lower.", "known_errors": "These solution energies haven't been checked against measurements. In compounds, activation energies were on average 51% off the measured ones, and 9 of 10 were too high. That misses our mark for the values. In tests, a final mesh 1.6 times as dense moved 9 solution energies by 0.03 eV on average (0.9% of their size, and 0.06 eV at most). Cells of twice the size moved 15 solution energies by 0.05 eV on average (1.4% of their size, and 0.19 eV at most). VASP in our DFT code's place moved 9 solution energies by 0.01 eV on average (0.3% of their size, and 0.03 eV at most).", "doubts": ["Some of these results are doubtful; see the notes after them."], "host": {"name": "IrO₂", "structure": "rutile", "space_group": "P4_2/mnm (136)", "r²SCAN lattice constants, Å": [4.488, 4.488, 3.161], "r²SCAN bulk modulus, GPa": 305, "supercell": "144 sites, at least 12.69 Å from their images", "formation energy, eV per atom": {"r²SCAN": -0.95, "PBEsol": -0.88, "RPBE": -0.61, "optB86b-vdW": -0.95}, "r²SCAN mean Bader charges, e": {"Ir": 1.86, "O": -0.93}, "r²SCAN chemical potentials, in eV from the pure elements'": {"Ir-rich": {"Ir": 0.0, "O": -1.43}, "O-rich": {"Ir": -2.86, "O": 0.0}}}, "sites": {"on the Ir site": {"solution energy, eV": {"against pure Ir": {"r²SCAN": -6.73, "PBEsol": -6.5, "RPBE": -6.65, "optB86b-vdW": -6.67}, "Ir-rich": {"r²SCAN": -6.73, "PBEsol": -6.5, "RPBE": -6.65, "optB86b-vdW": -6.67}, "O-rich": {"r²SCAN": -9.59, "PBEsol": -9.16, "RPBE": -8.47, "optB86b-vdW": -9.51}}, "agreement": "r²SCAN, PBEsol, RPBE and optB86b-vdW put its value against pure Ir from -6.73 to -6.50 eV, a spread of 3% of r²SCAN's value.", "in r²SCAN": {"guest's nearest atoms' distances, Å": {"O": [2.03, 2.03, 2.06, 2.06, 2.06, 2.06]}, "guest's Bader charge, e": 2.13, "guest's Bader volume, Å³": 8.0, "guest's moment, μB": 0.0, "relaxation volume, Å³": 3.6, "those distances in the perfect crystal, Å": {"O": [1.96, 1.96, 1.99, 1.99, 1.99, 1.99]}, "guest's distance from the site, Å": 0.0, "largest move of a host atom, Å": 0.07, "strain energy of the fixed cell, eV": 0.01, "atoms around the guest (x y z from it, Å)": "O 1.43 1.44 0.00; O -1.44 -1.44 0.00; O 0.89 -0.89 -1.63; O -0.89 0.89 -1.63; O 0.89 -0.89 1.63; O -0.89 0.89 1.63; Ir 0.00 0.00 -3.16; Ir 0.00 0.00 3.16; O -3.10 1.39 0.00; O 3.10 -1.39 0.00; O -1.39 3.10 0.00; O 1.39 -3.10 0.00"}}}, "compared": {"Ir-rich": {"each route's highest saddle over the guest on its lowest site, eV": {"by Ir vacancies": {"r²SCAN": 8.35, "PBEsol": 7.34, "RPBE": 6.07, "optB86b-vdW": 7.31}}}, "O-rich": {"each route's highest saddle over the guest on its lowest site, eV": {"by Ir vacancies": {"r²SCAN": 5.49, "PBEsol": 4.69, "RPBE": 4.24, "optB86b-vdW": 4.48}}}}, "notes_on_the_results": {"doubts": ["The route by Ir vacancies has doubts, which its own record lists."]}, "run_times": ["r²SCAN relaxation of the perfect supercell, in our DFT code (144 atoms): 59 s on 16 vCPUs (AMD EPYC).", "r²SCAN single points at the full cutoff, on the fine mesh with a search for lower electronic states, and on the coarse mesh, in our DFT code (144 atoms): 539 s on 32 vCPUs (AMD EPYC).", "single points in PBEsol, RPBE, optB86b-vdW, in our DFT code (144 atoms): 159 s on 8 vCPUs (AMD EPYC).", "relaxations of a reference crystal or molecule in each functional, in our DFT code, 8 runs (1 to 6 atoms): 8 to 46 s each on 8 vCPUs (AMD EPYC).", "a search for single sites' forms with the learned potential PET-MAD-S 1.6, which only proposes structures (144 atoms): 136 s on 4 vCPUs (AMD EPYC).", "r²SCAN relaxations of one site, in our DFT code (144 atoms): 102 s on 8 vCPUs (AMD EPYC 9755).", "r²SCAN single points at the full cutoff, on the fine mesh with a search for lower electronic states, and on the coarse mesh, in our DFT code (144 atoms): 53 s on one H100.", "single points in PBEsol, RPBE, optB86b-vdW, in our DFT code (144 atoms): 13 s on one H100."]}